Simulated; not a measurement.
{"formula": "Rb2CoI4", "space_group": "P2_1/m", "property": "Bader charges", "method": {"name": "r²SCAN+U+rVV10 (U = 2.3 eV on Co), with Bader's analysis of the density", "program": "our DFT code", "known_error": "In our tests on over 100 crystals, our DFT code's and VASP's mean charges of an element differed by 0.01 e in the median, and by about 0.3 e at most, in perchlorates, where our DFT code's match a calculation with all the electrons."}, "notes": ["A Bader charge is not an oxidation state: in a salt it's usually smaller, and in an alloy it also counts how the atoms share the space.", "Our own script averages the atoms' charges, and gives any maximum of the density on a bond between two like atoms of a non-metal or metalloid to those atoms.", "The values leave out spin–orbit coupling.", "The remaining notes are on the crystal's structure and ground state.", "In our tests on five chlorides and bromides, the gap in r²SCAN with a U was up to 1.5 eV too narrow.", "With spin–orbit coupling a gap in r²SCAN+U+rVV10 is usually too narrow, so it needn't be nearer the real one than the gap without.", "r²SCAN+U+rVV10 can choose the wrong magnetic order, or give one to a crystal that really has none."], "caution": "The crystal's structure or ground state is in some doubt; see the notes after the results.", "values": {"mean_charges_e": {"Rb": 0.84, "Co": 0.87, "I": -0.64}, "mean_basin_volumes_Å3": {"Rb": 30.3, "Co": 15.2, "I": 54.3}}, "structure": {"cell": {"a": 7.582, "b": 8.03, "c": 10.288, "beta": 109.76}, "sites": [["Rb", "2e", 0.1972, 0.25, 0.0377], ["Rb", "2e", 0.2972, 0.25, 0.5866], ["Co", "2e", 0.8014, 0.25, 0.2146], ["I", "2e", 0.5804, 0.25, 0.3607], ["I", "2e", 0.631, 0.25, 0.9459], ["I", "4f", 0.0242, 0.5056, 0.2792]], "relaxed_in": "r²SCAN+U+rVV10 (U = 2.3 eV on Co)", "starting_structure": "a measured one from the Crystallography Open Database"}, "ground_state": {"method": "r²SCAN+U+rVV10", "program": "our DFT code", "energy_above_hull_meV_per_atom": 0, "magnetic_order": "antiferromagnetic"}, "notes_on_the_results": {"notes": ["The remaining notes are on the crystal's structure and ground state.", "The ground state's band edges weren't searched for again with spin–orbit coupling, so its gap with that may be too wide."]}, "run_times": {"this_property": ["Our DFT code, r²SCAN+U+rVV10 single point with Bader charges (28 atoms, 36 k-points, spin-polarised): 2.0 min on 16 vCPUs (AMD EPYC)."]}}